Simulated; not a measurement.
{"property": "hyperfine couplings of a paramagnetic defect, as ESR and ENDOR would see them", "host": "diamond", "formula": "C", "defect": "S on a site of C next to Si on a site of C", "symbol": "S_C–Si_C", "charge": -1, "spin_S": "1/2", "method": "Every coupling is calculated by DFT, and not measured, in the plane-wave PAW program VASP 6.6.1 (a patched build), with the tensors as in Szász, Hornos, Marsman and Gali (Phys. Rev. B 88, 075202). Each is under its method's name: the screened hybrid HSE06; DD-PBE0, an unscreened hybrid with a share of 1/ε∞ = 0.173 of exact exchange (with ε∞ from r²SCAN in our DFT code); the meta-GGA r²SCAN; or the GGA PBEsol. With less exact exchange a trapped carrier tends to spread further. The cell has 216 sites, on r²SCAN's lattice from our DFT code, with the Γ point alone, a cutoff of 400 eV and the PAW files C, S_GW and Si_GW. The starting structure and the spin came from an earlier search over sites, shapes and spins, in r²SCAN and HSE06 in our DFT code. HSE06 relaxed it at that spin, aiming at forces under 0.05 eV/Å. Each method was then made self-consistent at that one structure and spin, from HSE06's orbitals. The contact term includes VASP's perturbative term for the core's polarisation at C, which VASP finds with a GGA's potential in every method. It leaves out the frozen core's polarisation at S and Si. The calculation is scalar-relativistic, with no spin–orbit coupling, and so has no g shift and no orbital term. It has no vibrations either. Nuclear spins, moments and abundances are from EasySpin's table, after Stone (IAEA INDC(NDS)-0658 and 0650).", "lab_check": "For nuclei other than transition-metal guests' own, the method passed its check against 73 measured couplings of 45 centres: HSE06's median error in a coupling's size was 7%, with 65 within 30%. DD-PBE0's was 7%, r²SCAN's 10% and PBEsol's 19%. HSE06's median error in 16 measured quadrupole couplings' sizes was 8%, and 58 of 71 centres had the point group of their source's model. Signs weren't checked, and many of the measured values were read from abstracts or from others' tables. Another 8 measured centres have no finished calculation.", "known_error": "In tests in HSE06 on a few centres, the largest coupling of the atom with the most spin changed by up to 7% in a cell twice as large (5 centres, in SiC, AlN, Si₃N₄ and HfO₂), by up to 3% with a higher cutoff and finer grids (9 centres), and by under 1% when relaxed further (10). In the first two of those tests, weaker couplings changed by up to 11% and 6%. All of those were at the Γ point. For five more centres in smaller cells of InGaZnO₄, In₂O₃ and ZnO, three of them at a mean-value point, the higher cutoff and finer grids changed none by over 4%. In narrower gaps the spin reaches further, and the errors are larger: for Se⁺ in Si, in PBEsol, 512 sites on a mesh changed the nearest Si's coupling by about 20%, and a weaker one by over a factor of two. Each PAW file was tested on a few small radicals or free ions, against all-electron X2C in PySCF in the same functional, with the coupling's operator by our own code. Each isotope below has VASP's error in a for the worst test with s-like spin, and for the worst with pure p or d spin, whose a comes from polarisation alone, where there was such a test. Those errors are percentages of the all-electron HSE06 value, and a positive one lies on the side away from zero. With p or d spin, much of r²SCAN's and PBEsol's difference from HSE06 in a is this error in the core's treatment, so b and the atoms' spins compare the functionals more fairly. The field gradients weren't tested in that way. Quadrupole couplings of B, Zn, Ga, Ge and In may be somewhat off. Searching 61 defects again, with three times the random moves, found a lower state at 7 of their 183 stable charges (4%).", "definitions": "Couplings are for H = S·A·I, with the state's whole spin S, and include the sign of the isotope's magnetic moment. The isotropic part a is the contact term. The axial part b is half of the dipolar principal value of largest size, so an axial tensor has a + 2b along its axis and a − b across it. At g = 2, 28.0 MHz splits a line by 1 mT. Vzz is the electric field gradient's principal value of largest size, and η is |Vxx − Vyy|/|Vzz|. In the methods other than HSE06, b and Vzz are from the principal values whose axes lie nearest to HSE06's. An atom's spin is the net spin, in electrons, of all the space that is nearer to it than to any other atom, so a vacancy's is shared among its neighbours. The parts by angular momentum are those within its PAW sphere, which misses much of a diffuse orbital and can take in some of a neighbour's. Places are in Å from the defect's middle. They and the axes are in the Cartesian frame of the primitive cell below. A small v is a vacancy.", "structure_in_HSE06": {"in_words": "One Si lies on a 4-fold site of C, with 3 C at 1.72 to 1.73 Å and 1 S at 1.93 Å. One S lies 0.46 Å from a 4-fold site of C, with 3 C at 1.72 to 1.97 Å and 1 Si at 1.93 Å. Those two atoms are 1.93 Å apart.", "atoms_as_element_x_y_z_spin": ["Si -0.50 0.50 -0.66 0.01", "S 0.50 -0.50 0.66 0.25", "C -1.49 1.49 0.34 0.00", "C -0.74 -1.54 1.22 0.02", "C 1.54 0.74 1.22 0.02", "C 0.54 1.47 -1.65 0.00", "C -1.47 -0.54 -1.65 0.00", "C 1.43 -1.43 -0.82 0.34"]}, "spin_on_all_atoms_by_element": {"HSE06": {"C": 0.74, "S": 0.25, "Si": 0.01}, "DD-PBE0": {"C": 0.75, "S": 0.24, "Si": 0.01}, "r²SCAN": {"C": 0.75, "S": 0.24, "Si": 0.01}, "PBEsol": {"C": 0.77, "S": 0.21, "Si": 0.01}}, "isotopes": {"³³S": {"I": "3/2", "γ/2π_MHz/T": 3.272, "Q_barn": -0.0678, "natural_abundance_percent": 0.76, "tests_on_radicals": {"with s-like spin": {"all_electron_a_in_HSE06_MHz": 230, "VASP's_error_percent": {"HSE06": 1, "r²SCAN": -3, "PBEsol": 3}}, "with pure p spin": {"all_electron_a_in_HSE06_MHz": 34.3, "VASP's_error_percent": {"HSE06": -1, "r²SCAN": -18, "PBEsol": 18}}, "VASP's_error_in_b_in_HSE06_percent": 0}}, "²⁹Si": {"I": "1/2", "γ/2π_MHz/T": -8.465, "natural_abundance_percent": 4.6832, "tests_on_radicals": {"with s-like spin": {"all_electron_a_in_HSE06_MHz": -416, "VASP's_error_percent": {"HSE06": 1, "r²SCAN": -5, "PBEsol": 2}}, "with pure p spin": {"all_electron_a_in_HSE06_MHz": -145, "VASP's_error_percent": {"HSE06": 3, "r²SCAN": -15, "PBEsol": 8}}, "VASP's_error_in_b_in_HSE06_percent": -1}}, "¹³C": {"I": "1/2", "γ/2π_MHz/T": 10.708, "natural_abundance_percent": 1.07, "tests_on_radicals": {"with s-like spin": {"all_electron_a_in_HSE06_MHz": 288, "VASP's_error_percent": {"HSE06": 1, "r²SCAN": 9, "PBEsol": 5}}, "with pure p spin": {"all_electron_a_in_HSE06_MHz": 83.2, "VASP's_error_percent": {"HSE06": 5, "r²SCAN": 40, "PBEsol": 19}}, "VASP's_error_in_b_in_HSE06_percent": 3}}}, "about_the_shells": "No symmetry was imposed on the runs. The approximate point group has those of the crystal's operations that keep the nearby atoms within 0.07 Å (0.2 Å in a flexible network, if its bonds match), and the main spins and their couplings within 15%, in HSE06 or on a mesh if one was run. Spins and tensors are averaged over it, since the supercell and its k-point often have less symmetry than the defect. Where they split like nuclei by more than that, the group found is too low. A shell is the nuclei of one element that lie about as far from the defect's middle and whose principal values match within about 5% of the largest, by symmetry or by chance. Its values are their mean, and its place, neighbours and axis are those of one of them. Only the defect's own atoms, those with the most spin and the most strongly coupled are given, and none that lies nearly as close to the defect's image in the next cell. The values are for one frozen structure, whose spin can be gathered on fewer atoms than ESR finds. A real centre that hops or tunnels between like distortions shows their average, and one on another of the host's sites may differ.", "approximate_point_group": "Cs", "shells": [{"nucleus": "³³S", "count": 1, "role": "the defect's own", "place_Å": "0.50 -0.50 0.66", "from_the_nearest_atom_with_the_most_spin_Å": 1.97, "neighbours": "3 C at 1.72 to 1.97 Å and 1 Si at 1.93 Å", "spin_on_each_atom": {"HSE06": 0.25, "DD-PBE0": 0.242, "r²SCAN": 0.238, "PBEsol": 0.213}, "spin_in_its_sphere_in_HSE06": {"s": 0.03, "p": 0.141, "d": 0.035}, "isotropic_a_MHz": {"HSE06": 154, "DD-PBE0": 147, "r²SCAN": 155, "PBEsol": 133}, "axial_b_MHz": {"HSE06": 24.3, "DD-PBE0": 23.5, "r²SCAN": 21.9, "PBEsol": 20.5}, "principal_values_in_HSE06_MHz": [203, 131, 129], "axis_of_b_in_HSE06": "0.59 -0.59 -0.55", "quadrupole_coupling_eQVzz/h_MHz": {"HSE06": -21.1, "DD-PBE0": -20.1, "r²SCAN": -20.2, "PBEsol": -16.9}, "η_in_HSE06": 0.31}, {"nucleus": "²⁹Si", "count": 1, "role": "the defect's own", "place_Å": "-0.50 0.50 -0.66", "from_the_nearest_atom_with_the_most_spin_Å": 2.73, "neighbours": "3 C at 1.72 to 1.73 Å and 1 S at 1.93 Å", "spin_on_each_atom": {"HSE06": 0.012, "DD-PBE0": 0.012, "r²SCAN": 0.011, "PBEsol": 0.012}, "spin_in_its_sphere_in_HSE06": {"s": 0.003, "p": -0.001, "d": 0.005}, "isotropic_a_MHz": {"HSE06": -31.9, "DD-PBE0": -33.1, "r²SCAN": -33.4, "PBEsol": -36.8}, "axial_b_MHz": {"HSE06": -1.25, "DD-PBE0": -1.14, "r²SCAN": -1.35, "PBEsol": -0.74}, "principal_values_in_HSE06_MHz": [-34.4, -31.4, -29.9], "axis_of_b_in_HSE06": "0.70 -0.70 -0.10"}, {"nucleus": "¹³C", "count": 1, "role": "the one with the most spin in HSE06", "place_Å": "1.43 -1.43 -0.82", "neighbours": "3 C at 1.50 Å and 1 S at 1.97 Å", "spin_on_each_atom": {"HSE06": 0.345, "DD-PBE0": 0.33, "r²SCAN": 0.337, "PBEsol": 0.278}, "spin_in_its_sphere_in_HSE06": {"s": 0.034, "p": 0.22}, "isotropic_a_MHz": {"HSE06": 207, "DD-PBE0": 194, "r²SCAN": 219, "PBEsol": 156}, "core's_part_of_a_in_HSE06_MHz": -46.8, "axial_b_MHz": {"HSE06": 40.2, "DD-PBE0": 38.7, "r²SCAN": 40.6, "PBEsol": 32.3}, "principal_values_in_HSE06_MHz": [287, 167, 166], "axis_of_b_in_HSE06": "-0.56 0.56 0.62"}, {"nucleus": "¹³C", "count": 1, "place_Å": "-0.47 0.47 2.86", "from_the_nearest_atom_with_the_most_spin_Å": 4.55, "neighbours": "4 C at 1.53 to 1.59 Å", "spin_on_each_atom": {"HSE06": 0.017, "DD-PBE0": 0.017, "r²SCAN": 0.016, "PBEsol": 0.017}, "spin_in_its_sphere_in_HSE06": {"s": 0.007, "p": 0.001}, "isotropic_a_MHz": {"HSE06": 54.4, "DD-PBE0": 55.7, "r²SCAN": 58.2, "PBEsol": 59.4}, "core's_part_of_a_in_HSE06_MHz": 1.37, "axial_b_MHz": {"HSE06": -0.34, "DD-PBE0": -0.31, "r²SCAN": -0.33, "PBEsol": -0.23}, "principal_values_in_HSE06_MHz": [55.0, 54.5, 53.8], "axis_of_b_in_HSE06": "0.70 -0.70 -0.12"}, {"nucleus": "¹³C", "count": 1, "place_Å": "2.21 -2.21 0.20", "from_the_nearest_atom_with_the_most_spin_Å": 1.5, "neighbours": "4 C at 1.50 to 1.57 Å", "spin_on_each_atom": {"HSE06": 0.006, "DD-PBE0": 0.007, "r²SCAN": 0.005, "PBEsol": 0.01}, "spin_in_its_sphere_in_HSE06": {"s": 0.004, "p": -0.007}, "isotropic_a_MHz": {"HSE06": 35.7, "DD-PBE0": 37.9, "r²SCAN": 36.8, "PBEsol": 44.0}, "core's_part_of_a_in_HSE06_MHz": 2.84, "axial_b_MHz": {"HSE06": 1.11, "DD-PBE0": 1.08, "r²SCAN": 1.09, "PBEsol": 0.95}, "principal_values_in_HSE06_MHz": [37.9, 34.7, 34.5], "axis_of_b_in_HSE06": "-0.71 0.71 -0.03"}, {"nucleus": "¹³C", "count": 2, "place_Å": "1.29 -3.10 -2.47", "from_the_nearest_atom_with_the_most_spin_Å": 2.36, "neighbours": "4 C at 1.53 to 1.55 Å", "spin_on_each_atom": {"HSE06": 0.018, "DD-PBE0": 0.018, "r²SCAN": 0.018, "PBEsol": 0.017}, "spin_in_its_sphere_in_HSE06": {"s": 0.003, "p": 0.005}, "isotropic_a_MHz": {"HSE06": 26.0, "DD-PBE0": 25.6, "r²SCAN": 27.1, "PBEsol": 24.2}, "core's_part_of_a_in_HSE06_MHz": -0.29, "axial_b_MHz": {"HSE06": 1.22, "DD-PBE0": 1.16, "r²SCAN": 1.2, "PBEsol": 0.92}, "principal_values_in_HSE06_MHz": [28.4, 24.9, 24.7], "axis_of_b_in_HSE06": "0.72 -0.41 -0.55"}, {"nucleus": "¹³C", "count": 2, "place_Å": "-2.32 -1.32 2.92", "from_the_nearest_atom_with_the_most_spin_Å": 5.3, "neighbours": "4 C at 1.51 to 1.55 Å", "spin_on_each_atom": {"HSE06": 0.012, "DD-PBE0": 0.011, "r²SCAN": 0.012, "PBEsol": 0.011}, "spin_in_its_sphere_in_HSE06": {"s": 0.003, "p": 0.005}, "isotropic_a_MHz": {"HSE06": 21.4, "DD-PBE0": 21.4, "r²SCAN": 22.1, "PBEsol": 21.6}, "core's_part_of_a_in_HSE06_MHz": -0.64, "axial_b_MHz": {"HSE06": 1.04, "DD-PBE0": 1.02, "r²SCAN": 1.05, "PBEsol": 0.9}, "principal_values_in_HSE06_MHz": [23.4, 20.5, 20.2], "axis_of_b_in_HSE06": "0.50 0.69 -0.53"}, {"nucleus": "¹³C", "count": 2, "place_Å": "-0.74 -1.54 1.22", "from_the_nearest_atom_with_the_most_spin_Å": 2.98, "neighbours": "3 C at 1.45 to 1.53 Å and 1 S at 1.72 Å", "spin_on_each_atom": {"HSE06": 0.02, "DD-PBE0": 0.02, "r²SCAN": 0.021, "PBEsol": 0.019}, "spin_in_its_sphere_in_HSE06": {"s": 0.001, "p": 0.007}, "isotropic_a_MHz": {"HSE06": 2.74, "DD-PBE0": 2.58, "r²SCAN": 5.65, "PBEsol": 2.05}, "core's_part_of_a_in_HSE06_MHz": -1.6, "axial_b_MHz": {"HSE06": 1.94, "DD-PBE0": 1.92, "r²SCAN": 2.19, "PBEsol": 1.81}, "principal_values_in_HSE06_MHz": [6.62, 1.72, -0.13], "axis_of_b_in_HSE06": "0.88 0.24 -0.41"}], "agreement_between_methods": {"about": "Each is against HSE06. The overlap is 1 − Σ|s − s′|/Σ(|s| + |s′|) over all atoms, and is 1 where their spins are the same. The counts and the mean are over the shells above that have a principal value of 5 MHz or more in HSE06, and the mean is of the changes' sizes, in the principal value whose axis lies nearest to that of HSE06's largest.", "DD-PBE0": {"overlap_of_the_atoms'_spins": 0.98, "shells_with_the_same_sign_of_a": "8 of 8", "same_strongest_shell": true, "mean_change_in_the_largest_principal_value_percent": 3}, "r²SCAN": {"overlap_of_the_atoms'_spins": 0.96, "shells_with_the_same_sign_of_a": "8 of 8", "same_strongest_shell": true, "mean_change_in_the_largest_principal_value_percent": 10}, "PBEsol": {"overlap_of_the_atoms'_spins": 0.89, "shells_with_the_same_sign_of_a": "8 of 8", "same_strongest_shell": true, "mean_change_in_the_largest_principal_value_percent": 13}}, "host_crystal": {"space_group": "Fd-3m", "primitive_cell_Å": ["0.0000 1.7799 -1.7799", "-1.7799 -1.7799 0.0000", "0.0000 1.7799 1.7799"], "supercell_matrix": [[-3, 0, 3], [-3, 0, -3], [-3, -6, -3]], "nearest_image_Å": 10.7}, "run_times": ["a rough start in PBEsol or PBEsol+U, an HSE06 relaxation, and the couplings in HSE06 and then in the three other methods, in VASP (216 atoms): 2,452 s on 16 vCPUs (Intel Xeon)."]}